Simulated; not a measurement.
{"formula": "Eu2GeB2O8", "space_group": "Pbcn", "property": "magnetic ground state among collinear orders", "method": {"name": "r²SCAN", "program": "dft", "known_error": "On compounds whose moments are Eu's in our tests, it told rightly whether a magnet has a net moment or is an antiferromagnet in 40 of 65, gave a net moment to 25 of the 51 antiferromagnets, and gave moments to all 6 that have no magnetic order. Its competing phases and elements may have used any of our builds. Put on one zero, their energies agreed within 0.13 meV per atom in nine of ten, but about one magnetic run in fifty ended in another state."}, "notes": ["The moments are spins alone, and a site's is that within a sphere whose radius is about 0.4 of its atom's shortest bond.", "A label such as O1 counts that element's sites, in the structure's order.", "r²SCAN puts Eu's filled 4f levels too high, which narrows the gap of a compound of divalent Eu or closes it, and its volume can be 5% too small. It also binds trivalent Eu too weakly, by about 0.6 eV for each Eu atom beyond its usual error, in our test against measurement.", "Beside the open 4f shell of trivalent Ce, Eu or Yb, the gap in r²SCAN usually opens at the 4f levels, and was 4 to 8 times too narrow in our tests on five oxides."], "caution": "Some of these results are doubtful; see the notes after them.", "values": {"magnetic_order": "ferromagnetic", "kind_of_order_is_decided_in_this_method": true, "net_moment_μB_per_formula_unit": 12.0, "magnetisation_T": 0.99, "site_moments_μB": {"Eu": 5.97, "O1": -0.04, "O3": -0.06}, "list_of_orders": [{"order": "parallel spins", "energy_meV_per_magnetic_atom": 0}, {"order": "spins opposed in none of the Eu–Eu pairs at 3.71 Å, all at 3.85 Å, none at 4.72 Å and none at 5.88 Å", "energy_meV_per_magnetic_atom": 1.3}, {"order": "spins opposed in none of the Eu–Eu pairs at 3.71 Å, half at 3.85 Å, half at 4.72 Å and half at 5.88 Å", "energy_meV_per_magnetic_atom": 1.4}, {"order": "spins opposed in 1/4 of the Eu–Eu pairs at 3.71 Å, 1/4 at 3.85 Å, 1/4 at 4.72 Å and 1/4 at 5.88 Å", "energy_meV_per_magnetic_atom": 1.4}, {"order": "spins opposed in none of the Eu–Eu pairs at 3.71 Å, none at 3.85 Å, all at 4.72 Å and all at 5.88 Å", "energy_meV_per_magnetic_atom": 1.8}]}, "structure": {"cell": {"a": 13.538, "b": 4.449, "c": 9.417}, "sites": [["Eu", "8d", 0.1405, 0.036, 0.0273], ["Ge", "4c", 0, 0.5769, 0.25], ["B", "8d", 0.2007, 0.4681, 0.2954], ["O", "8d", 0.0049, 0.2036, 0.9012], ["O", "8d", 0.1064, 0.3457, 0.2339], ["O", "8d", 0.1938, 0.4624, 0.4481], ["O", "8d", 0.2172, 0.2221, 0.74]], "relaxed_in": "r²SCAN", "starting_structure": "a measured one from the Crystallography Open Database"}, "ground_state": {"method": "r²SCAN", "program": "dft", "energy_above_hull_meV_per_atom": 9}, "notes_on_the_results": {"notes": ["By their coarse meshes of k-points, the list's energies can be several meV off.", "Its Eu has a moment of about 6 μB, which marks it as trivalent, or nearly so. The real trivalent ion has no moment in its ground state, since its orbital moment, which is left out here, cancels its spin. r²SCAN also puts its one empty majority-spin 4f level at or just above the Fermi level, which closes any real gap or makes it far too narrow.", "The pairs that O bridges at over 140° are Eu–O–Eu at 5.88 Å (158°).", "This is the lowest state found from 31 collinear starts. The list's distances and energies, per Eu, are from rougher runs with fewer k-points, on the structure relaxed from parallel spins. With the full k-points, and relaxed only where that promised a gain, the best other state lies 1.3 meV per Eu higher. The list leaves out further states, from +2.1 up."]}}